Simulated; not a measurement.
{"material": "amorphous Si₀.₉Al₀.₁O₀.₄₃N₁.₀₁ on GaN", "family": "amorphous insulators on GaN and silicon carbide", "design": {"channel": "GaN", "host": "Si", "guest": "Al", "share": 0.1, "nitrogen": 0.7}, "what": "one cell of amorphous Si₀.₉Al₀.₁O₀.₄₃N₁.₀₁", "formula": "Al5N53O22Si47", "method": "Quenched from the melt with the learned potential PET-MAD, which also gave the vibrations, and relaxed with its cell in r²SCAN (our DFT code). The gap with vibrations is from one snapshot, so its difference from the gap at rest is noisy. A gap is at Γ. It passes over one filled level for every 20 anions, and up to as many empty ones that are spread over fewer than ten atoms. The optical permittivity is from r²SCAN in VASP.", "check_against_measurements": {"summary": "Barriers for holes were compared with 18 photoemission values from three groups, mostly of simple oxides on GaN. A change of insulator within one group's values was 0.63 eV off, against 1.03 eV for predicting no change, but among the metal oxides alone it was hardly better than predicting no change. Barriers for electrons failed the same check (1.6 eV off, no better than no change), and oxynitrides, the interface's own dipole and the other properties are unchecked.", "properties": {"barrier for holes": {"bar": "missed, with an error in a change of 0.63 eV, where 0.5 was allowed and predicting no change gives 1.03", "least_change_taken_as_resolved": "0.65 eV"}}, "failed": {"barrier for electrons": "an error in a change of 1.63 eV, against a bar of 0.50 and 1.60 for predicting no change"}}, "known_limit": "Against 12 measured cases on GaN and SiC, ten of this method's conduction edges were within about 0.8 eV, as often high as low. MgO's was about 3 eV too low, and that of an oxide of Al and Ti 1.5 eV too high. So a change in the barrier for electrons between insulators was no better than predicting none.", "caveats": ["By our own rule, a cell is partly crystallised if its cations' strongest Bragg peak is over half a perfect crystal's. Glassy ones have 0.15 to 0.4 of it, and some lie between.", "The hybrid's gaps of these glasses can miss those of real films by about 2 eV either way. Silica's is 9.9 eV against a measured 8.9 (Afanas'ev and Stesmans, 2000), and MgO's barriers on GaN are 2.3 eV for holes and 0.1 for electrons, against a measured 1.2 and 2.8 (Supardan and colleagues, 2019)."], "quench_ps": 14.4, "partly_crystallised": false, "density_g_cm3": 2.552, "optical_permittivity_zz": 3.194, "gap_ev": {"r2scan": 3.435, "hse06": 4.345, "dielectric_dependent_pbe0": 5.636, "dielectric_dependent_pbe0_with_vibrations": 5.598}, "cations": {"Al": {"anions_around": 3.8, "median_bond_angstrom": 1.873}, "Si": {"anions_around": 3.957, "median_bond_angstrom": 1.718}}, "largest_force_left_ev_angstrom": 0.028, "structure_from_learned_potential": {"lattice_angstrom": [[11.851, 0.0, 0.0], [0.0, 11.851, 0.0], [0.0, 0.0, 11.851]], "sites_fractional": [["Si", 0.2774, 0.648, 0.9665], ["N", 0.3534, 0.3216, 0.7598], ["N", 0.3354, 0.5138, 0.9404], ["O", 0.7937, 0.9989, 0.9222], ["N", 0.7834, 0.8007, 0.2291], ["N", 0.1732, 0.627, 0.0714], ["N", 0.6712, 0.0657, 0.581], ["Si", 0.5913, 0.7372, 0.4733], ["N", 0.2873, 0.0859, 0.1468], ["Si", 0.2034, 0.1537, 0.2619], ["O", 0.3755, 0.6628, 0.7267], ["N", 0.1895, 0.0949, 0.3829], ["N", 0.0371, 0.8126, 0.1969], ["N", 0.1659, 0.1837, 0.7695], ["Si", 0.9179, 0.7162, 0.7266], ["N", 0.0096, 0.8243, 0.7487], ["Si", 0.3146, 0.7826, 0.7596], ["Si", 0.0956, 0.2765, 0.851], ["Si", 0.6798, 0.7587, 0.8297], ["Si", 0.9159, 0.743, 0.2493], ["N", 0.3536, 0.3141, 0.0089], ["Si", 0.217, 0.5712, 0.4235], ["Si", 0.0478, 0.1609, 0.0656], ["Si", 0.664, 0.968, 0.9678], ["Si", 0.2957, 0.3851, 0.8802], ["Si", 0.4128, 0.8888, 0.3626], ["Si", 0.7829, 0.3383, 0.2825], ["O", 0.4815, 0.7749, 0.3975], ["N", 0.5846, 0.0559, 0.8784], ["Si", 0.5391, 0.3018, 0.0119], ["Si", 0.0714, 0.7517, 0.8597], ["Si", 0.6364, 0.1466, 0.1342], ["O", 0.1057, 0.441, 0.2172], ["N", 0.6842, 0.2319, 0.0102], ["Si", 0.3887, 0.4501, 0.0607], ["Si", 0.0057, 0.9027, 0.0882], ["Al", 0.6328, 0.9973, 0.4293], ["N", 0.5025, 0.1943, 0.1083], ["O", 0.3773, 0.0963, 0.7829], ["O", 0.7296, 0.0061, 0.3215], ["Si", 0.444, 0.0079, 0.8591], ["N", 0.6717, 0.6525, 0.3934], ["Si", 0.6993, 0.1994, 0.6317], ["N", 0.308, 0.2639, 0.247], ["Si", 0.8577, 0.5242, 0.1022], ["O", 0.9984, 0.6282, 0.8154], ["Al", 0.0058, 0.3332, 0.242], ["N", 0.8254, 0.2624, 0.5915], ["O", 0.4914, 0.9977, 0.3845], ["N", 0.2451, 0.8438, 0.6535], ["Si", 0.8497, 0.3066, 0.7329], ["Si", 0.1599, 0.132, 0.5108], ["O", 0.5774, 0.6722, 0.8073], ["Si", 0.6543, 0.514, 0.4145], ["Al", 0.4278, 0.7197, 0.1699], ["N", 0.8804, 0.9676, 0.1278], ["N", 0.7218, 0.482, 0.5417], ["N", 0.8032, 0.6858, 0.8126], ["O", 0.0889, 0.5806, 0.4724], ["Si", 0.5931, 0.4274, 0.5843], ["O", 0.5326, 0.4656, 0.4662], ["O", 0.9472, 0.4382, 0.5418], ["Si", 0.676, 0.9319, 0.6241], ["Si", 0.7629, 0.941, 0.2059], ["N", 0.2714, 0.4427, 0.4184], ["N", 0.9746, 0.2518, 0.7752], ["N", 0.6599, 0.0048, 0.1112], ["O", 0.696, 0.8681, 0.7395], ["Si", 0.8904, 0.0453, 0.0087], ["Al", 0.0969, 0.8995, 0.6463], ["Si", 0.4695, 0.8212, 0.9486], ["N", 0.6722, 0.4315, 0.2965], ["N", 0.9053, 0.1857, 0.0289], ["N", 0.8425, 0.4569, 0.7408], ["O", 0.2936, 0.8792, 0.4301], ["Si", 0.1901, 0.5438, 0.1892], ["O", 0.2837, 0.6668, 0.4979], ["N", 0.0813, 0.0436, 0.6087], ["Si", 0.3063, 0.3943, 0.2971], ["N", 0.7341, 0.2202, 0.21], ["Si", 0.0037, 0.6836, 0.4909], ["N", 0.5321, 0.4299, 0.0784], ["N", 0.5226, 0.4795, 0.7002], ["Si", 0.9358, 0.3055, 0.5023], ["O", 0.1616, 0.3978, 0.8533], ["N", 0.0215, 0.7894, 0.988], ["N", 0.6521, 0.8619, 0.5088], ["Si", 0.2399, 0.7933, 0.5208], ["N", 0.8808, 0.4898, 0.9696], ["Si", 0.4964, 0.3433, 0.7443], ["N", 0.2157, 0.7301, 0.861], ["N", 0.9082, 0.6516, 0.599], ["Si", 0.0535, 0.1709, 0.6752], ["N", 0.5486, 0.2941, 0.8686], ["N", 0.0595, 0.2411, 0.5449], ["Si", 0.5028, 0.6205, 0.7041], ["O", 0.2815, 0.1652, 0.5837], ["O", 0.9305, 0.7154, 0.3825], ["N", 0.9483, 0.6236, 0.1639], ["N", 0.3245, 0.4858, 0.1829], ["N", 0.3893, 0.8661, 0.218], ["N", 0.7304, 0.5766, 0.1353], ["O", 0.5495, 0.6773, 0.5896], ["O", 0.2034, 0.6304, 0.2956], ["N", 0.0414, 0.0228, 0.0109], ["Si", 0.8496, 0.5102, 0.6024], ["Si", 0.6485, 0.1896, 0.8711], ["N", 0.0802, 0.2, 0.1977], ["Si", 0.363, 0.9692, 0.1253], ["Si", 0.3602, 0.213, 0.1215], ["N", 0.6211, 0.8296, 0.9472], ["Al", 0.6822, 0.6869, 0.2399], ["N", 0.7449, 0.2102, 0.7725], ["N", 0.4235, 0.8659, 0.8153], ["N", 0.4232, 0.9567, 0.9998], ["Si", 0.0515, 0.7012, 0.0984], ["O", 0.0915, 0.7957, 0.5174], ["N", 0.8667, 0.3808, 0.16], ["Si", 0.8691, 0.5513, 0.8504], ["N", 0.9017, 0.3136, 0.3622], ["Si", 0.6113, 0.5092, 0.1716], ["Si", 0.8071, 0.2669, 0.0875], ["O", 0.1131, 0.2444, 0.9817], ["N", 0.3936, 0.7211, 0.0174], ["Si", 0.2963, 0.1909, 0.7172], ["N", 0.5798, 0.2891, 0.6305], ["N", 0.5369, 0.6283, 0.2068]]}, "structure_after_r2scan": {"lattice_angstrom": [[11.762, -0.071, -0.056], [-0.071, 11.756, -0.052], [-0.056, -0.052, 11.996]], "sites_fractional": [["Si", 0.278, 0.6483, 0.9681], ["N", 0.353, 0.3202, 0.7619], ["N", 0.3353, 0.5134, 0.9421], ["O", 0.7955, 0.9979, 0.9226], ["N", 0.7851, 0.8019, 0.2303], ["N", 0.1747, 0.6284, 0.0724], ["N", 0.6711, 0.065, 0.5796], ["Si", 0.5896, 0.7353, 0.4719], ["N", 0.2849, 0.0848, 0.1469], ["Si", 0.2044, 0.1545, 0.2624], ["O", 0.3715, 0.66, 0.7242], ["N", 0.1885, 0.0974, 0.3825], ["N", 0.0395, 0.8163, 0.1962], ["N", 0.1647, 0.1803, 0.7695], ["Si", 0.9189, 0.7159, 0.7275], ["N", 0.0117, 0.8251, 0.7514], ["Si", 0.3136, 0.7805, 0.7602], ["Si", 0.0956, 0.2733, 0.8509], ["Si", 0.6793, 0.7591, 0.8271], ["Si", 0.9189, 0.7454, 0.2496], ["N", 0.3556, 0.3122, 0.0081], ["Si", 0.2162, 0.5734, 0.421], ["Si", 0.0501, 0.164, 0.066], ["Si", 0.665, 0.9677, 0.9669], ["Si", 0.2958, 0.3844, 0.8805], ["Si", 0.411, 0.8887, 0.3623], ["Si", 0.7838, 0.3382, 0.2816], ["O", 0.4808, 0.7745, 0.3947], ["N", 0.5843, 0.0562, 0.8803], ["Si", 0.5354, 0.3006, 0.0102], ["Si", 0.0722, 0.753, 0.862], ["Si", 0.6367, 0.1458, 0.1311], ["O", 0.1042, 0.4438, 0.2175], ["N", 0.6843, 0.232, 0.0096], ["Si", 0.3892, 0.4507, 0.0614], ["Si", 0.0062, 0.9044, 0.0888], ["Al", 0.6338, 0.9965, 0.4287], ["N", 0.5018, 0.192, 0.1064], ["O", 0.3768, 0.0938, 0.7838], ["O", 0.7271, 0.0069, 0.3191], ["Si", 0.4433, 0.0067, 0.8613], ["N", 0.6715, 0.6505, 0.395], ["Si", 0.6984, 0.1988, 0.6326], ["N", 0.3123, 0.2643, 0.247], ["Si", 0.8579, 0.5253, 0.1032], ["O", 0.9981, 0.6273, 0.8173], ["Al", 0.0066, 0.3341, 0.2444], ["N", 0.825, 0.2622, 0.5923], ["O", 0.4911, 0.9987, 0.3851], ["N", 0.2465, 0.8449, 0.6552], ["Si", 0.8498, 0.3068, 0.7324], ["Si", 0.1582, 0.1323, 0.5097], ["O", 0.5756, 0.6727, 0.8013], ["Si", 0.6537, 0.5109, 0.4148], ["Al", 0.4288, 0.7197, 0.1715], ["N", 0.8811, 0.9695, 0.128], ["N", 0.7201, 0.4806, 0.5421], ["N", 0.8031, 0.6862, 0.8117], ["O", 0.0866, 0.5812, 0.4668], ["Si", 0.5904, 0.4244, 0.5825], ["O", 0.5314, 0.4584, 0.4637], ["O", 0.947, 0.4391, 0.544], ["Si", 0.6756, 0.9312, 0.6228], ["Si", 0.7633, 0.9422, 0.205], ["N", 0.2705, 0.4445, 0.4139], ["N", 0.9747, 0.251, 0.7734], ["N", 0.6605, 0.0032, 0.1087], ["O", 0.6964, 0.8676, 0.7369], ["Si", 0.8914, 0.0468, 0.0099], ["Al", 0.0979, 0.9002, 0.6488], ["Si", 0.4702, 0.8201, 0.9495], ["N", 0.6727, 0.4301, 0.2966], ["N", 0.9071, 0.1885, 0.0287], ["N", 0.8426, 0.4576, 0.7411], ["O", 0.2934, 0.88, 0.4327], ["Si", 0.1907, 0.5461, 0.1893], ["O", 0.2828, 0.6677, 0.4995], ["N", 0.0777, 0.0431, 0.606], ["Si", 0.3101, 0.3963, 0.2958], ["N", 0.7353, 0.2198, 0.2075], ["Si", 0.0023, 0.6841, 0.4904], ["N", 0.5325, 0.4287, 0.0794], ["N", 0.5201, 0.4788, 0.6957], ["Si", 0.9353, 0.3059, 0.5026], ["O", 0.1611, 0.3967, 0.8525], ["N", 0.0236, 0.7907, 0.9894], ["N", 0.6537, 0.8605, 0.5077], ["Si", 0.2403, 0.7946, 0.5234], ["N", 0.876, 0.4911, 0.9707], ["Si", 0.4967, 0.3434, 0.7444], ["N", 0.2164, 0.7292, 0.8624], ["N", 0.9086, 0.6527, 0.5994], ["Si", 0.0525, 0.1708, 0.6734], ["N", 0.5507, 0.2967, 0.868], ["N", 0.0589, 0.2413, 0.5451], ["Si", 0.4993, 0.6202, 0.6992], ["O", 0.2804, 0.1624, 0.5859], ["O", 0.9311, 0.7171, 0.3815], ["N", 0.9504, 0.6255, 0.1642], ["N", 0.3247, 0.4863, 0.1818], ["N", 0.3876, 0.8667, 0.2187], ["N", 0.7318, 0.5765, 0.1394], ["O", 0.5441, 0.6766, 0.5856], ["O", 0.2059, 0.6338, 0.2952], ["N", 0.0428, 0.0245, 0.0132], ["Si", 0.8487, 0.5097, 0.6041], ["Si", 0.6492, 0.1908, 0.8711], ["N", 0.0817, 0.2022, 0.1976], ["Si", 0.3627, 0.9687, 0.1251], ["Si", 0.3601, 0.212, 0.122], ["N", 0.6224, 0.8284, 0.9443], ["Al", 0.6836, 0.6863, 0.2441], ["N", 0.7444, 0.2094, 0.7718], ["N", 0.4223, 0.864, 0.8183], ["N", 0.4224, 0.9568, 0.0009], ["Si", 0.0534, 0.7032, 0.0991], ["O", 0.0907, 0.7965, 0.5201], ["N", 0.868, 0.3823, 0.1617], ["Si", 0.8676, 0.5517, 0.852], ["N", 0.9022, 0.3143, 0.3633], ["Si", 0.6115, 0.5085, 0.1732], ["Si", 0.8079, 0.268, 0.0874], ["O", 0.1165, 0.2442, 0.9805], ["N", 0.3959, 0.7207, 0.0201], ["Si", 0.2958, 0.188, 0.7183], ["N", 0.5783, 0.2869, 0.6321], ["N", 0.5374, 0.6276, 0.2087]]}, "run_times": ["r²SCAN and HSE06 on the channel's crystal in our DFT code (4 atoms): 11 s on 16 vCPUs (Intel Xeon).", "melt, quench and vibrations of the glass with PET-MAD, 6 runs (127 atoms): 2,326 to 2,972 s each on 4 vCPUs (AMD EPYC).", "r²SCAN relaxation of the glass in our DFT code, 6 runs (127 atoms): 97 to 188 s each on 16 vCPUs (AMD EPYC, Intel Xeon).", "levels of the glass in our DFT code, once with HSE06 and twice with dielectric-dependent PBE0, 6 runs (127 atoms): 137 to 743 s each on 16 vCPUs (AMD EPYC, Intel Xeon).", "melt and quench of the insulator on the channel with PET-MAD, 10 runs (314 atoms): 1,447 to 2,770 s each on 16 vCPUs (AMD EPYC).", "r²SCAN relaxation of the stack in our DFT code, 10 runs (404 atoms): 305 to 1,534 s each on 16 vCPUs (AMD EPYC, Intel Xeon)."]}